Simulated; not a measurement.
{"formula": "Cr2CoB2", "space_group": "P4/mbm", "property": "orbital make-up of the electronic states", "method": {"name": "r²SCAN, with Löwdin's projections of the states", "program": "our DFT code", "known_error": "In our tests on 61 crystals, our DFT code and VASP agreed within 0.05 eV on a centre and 1 point on a share nine times in ten, but another choice of orbitals often changes a share by 10 to 60% of itself, and typically moves a centre by 0.1 eV, or by 0.3 for an early metal's d and 0.7 for a metal's p."}, "notes": ["Our DFT code projects the states on free atoms' orbitals, made orthogonal by Löwdin's method, and our own script averages over energy, so counts and shares are approximate.", "A shell's centre is the mean energy of the middle 80% of its filled states, over all its element's atoms, and its marks are the means around their 10% and 90% points. Its count includes its share of the bonds, so a formally empty shell has one too.", "Energies are from the Fermi level, and states are counted down to −12 eV, or −17 for Cr 3d and B 2p. A shell may have gaps between its marks, so its centre is a mean and needn't be a level. Weight in a distant band can pull a mark far out, and the centre too.", "Densities of states are of both spins, and are converged to about 5%, except beside narrow peaks and in dips. Those at the Fermi level are averaged over about 0.1 eV, so beside a steep edge they take in its tail.", "The rest of the states lies in shells that aren't named, such as most elements' outer s, or in no orbital, as between the atoms. Most metals' empty p shells aren't projected on, so their neighbours' counts and shares take in part of that weight.", "The remaining notes are on the crystal's structure and ground state.", "r²SCAN puts the magnetic metals Cr, Fe and Co too low in energy beside many of their compounds, so one that has been made can seem unstable, most of all where that element is among its competing phases.", "r²SCAN can give a metal moments that are too large, or that the real one lacks, and can choose the wrong order."], "values": {"filled_shells": {"Cr 3d": {"electrons_per_atom": 5.1, "centre_eV": -2.79, "lower_mark_eV": -6.3, "upper_mark_eV": -0.6}, "Co 3d": {"electrons_per_atom": 7.7, "centre_eV": -3.04, "lower_mark_eV": -5.2, "upper_mark_eV": -1.2}, "B 2p": {"electrons_per_atom": 2.6, "centre_eV": -4.79, "lower_mark_eV": -8.5, "upper_mark_eV": -2.3}}, "states_at_the_fermi_level_per_eV_per_atom": 0.47, "mean_states_per_eV_per_atom_in_ranges_from_the_fermi_level": {"−1.5 to 0 eV": 0.51, "−0.3 to 0 eV": 0.5, "0 to 0.3 eV": 0.53, "0 to 1.5 eV": 0.78}, "shares_at_the_fermi_level_percent": {"Cr 3d": 72, "Co 3d": 18, "B 2p": 8, "the rest": 3}, "states_at_the_fermi_level_per_eV_per_atom_of_its_element": {"Cr 3d": 0.84, "Co 3d": 0.43, "B 2p": 0.089}}, "structure": {"cell": {"a": 5.488, "c": 2.973}, "sites": [["Cr", "4g", 0.1735, 0.6735, 0], ["Co", "2b", 0, 0, 0.5], ["B", "4h", 0.3845, 0.8845, 0.5]], "relaxed_in": "r²SCAN", "starting_structure": "a calculated one from the Alexandria database"}, "ground_state": {"method": "r²SCAN", "program": "our DFT code", "energy_above_hull_meV_per_atom": 25, "magnetic_order": "ferromagnetic"}, "notes_on_the_results": {"notes": ["Within 1.5 eV of the Fermi level the density of states, per eV and atom and averaged over about 0.1 eV, is highest (0.93) at +1.15 eV. Within 1.5 eV of the Fermi level it is lowest (0.35) at −1.10 eV."]}, "run_times": {"this_property": ["Our DFT code, r²SCAN single point with density of states (10 atoms, 588 k-points, 3,168-point k-mesh for the density of states, spin-polarised): 33 s on 16 vCPUs (AMD EPYC)."]}}